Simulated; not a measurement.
{"step": "(CH3)2NNH2* → CH3N(CH2)NH2* + H*", "covered_by": "PhMe*, 2 in the cell, or 1.1 a nm²", "abbreviations": {"PhMe": "toluene, C7H8"}, "face": "Mo(110)", "about": "Part of a network of reactions for the thermal atomic layer deposition of Mo on itself. The slab was cut from the crystal at rev-vdW-DF2's lattice (a = 3.149 Å), and is 6.7 Å thick, with its lowest 50% of atoms held. In rev-vdW-DF2's tests of this slab with Cl, CO and an adatom, a finer k-mesh than the energies' moved an energy of adsorption by up to 0.03 eV (1.5%), a wider cell (where the site was the same) by 0.02 eV (0.8%), and more held layers by 0.02 eV (0.9%), where the percentages are of those energies' mean size. ", "method": "Plane-wave PAW DFT in our DFT code. rev-vdW-DF2 made the structures and vibrations, from starts that learned potentials proposed, and r²SCAN+rVV10, optB88-vdW and RPBE are single points on those structures. optB88-vdW is close kin to rev-vdW-DF2, so their agreement shows little. RPBE has no dispersion, so it binds large fragments too weakly, to the slab and to each other. A star marks what is adsorbed. Energies are electronic, with no zero-point energy unless they say so. PET-MAD ran with D3 dispersion. The slab is Mo100, with its lowest 50 atoms held, in a cell of 1.75 nm² by 25 Å, with a dipole correction. Its k-mesh is 2×2 shifted for structures and 3×3 for energies, which are extrapolated from a Gaussian smearing of 0.2 eV. Each energy had a search for lower electronic states. rev-vdW-DF2's also tested for a magnet, and the other methods have spin only where it found one. In a bond or a structure the slab's atoms are marked (s) and the layer's (l), and z is from the slab's highest atom under the layer alone. Atoms count as bonded within 1.22 times the sum of their covalent radii plus 0.1 Å, and hollows of different stacking aren't told apart. Wavenumbers are with the slab held still, so by the reduced mass the stretch of a bond to one of its atoms is too low, by up to about half where that atom is much the lighter. The layer is held still too, so the stretch of a heavy atom's bond to one of its light atoms can be several times too low. The layer's copies are spectators, and whatever the equation names is added to them. Every structure has that same count, which stay whole on the slab but are arranged anew, and its energy is taken against the layer alone, as its own search arranged it, which needn't be the lowest way. What is added can squeeze the spectators into the rest of a small cell, which can cost more than on a wide face at this coverage. Only a metal atom that is added, bare or in a complex, may bond to spectators, and not if one of its ligands is their like. Any other bond to one counts as another species, and so as another step. Whether such a layer would form, or last at a process's temperature, isn't tested here. Each reactant and product is at its lowest found, in a cell of its own with the whole layer.", "the_layer_alone_in_rev-vdW-DF2": {"copies_by_their_bonds": {"C to 1 Mo (×3); C to 2 Mo (×2); C to 3 Mo": 2}}, "search": "The learned potential PET-MAD began 18 scans and 40 guesses with the bonds half made, tried tops in 64 further arrangements of the spectators, and refined the lowest. DFT tried 3 of its lowest paths, and a lower one may exist. Moves between sites, of the spectators too, are taken to be faster than the step.", "known_errors": ["Against 15 barriers of small molecules on Ru, Rh, Ir and NiAl, derived from measurements (three are those of functionals that match molecular beams, one of them RPBE), the mean absolute error was 0.41 eV (46% of the mean size) in rev-vdW-DF2, 0.50 (55%) in r²SCAN+rVV10, 0.35 (39%) in optB88-vdW and 0.16 (18%) in RPBE. On average rev-vdW-DF2 put the 7 from the gas 0.56 eV (77%) too low, the 5 splittings on the surface 0.29 eV (31%) too low and the 3 recombinations 0.28 eV (22%) too high. In rev-vdW-DF2, 29 differences between them of over 0.2 eV (0.87 on average) were 58% off, and 86% had the right sign. So rev-vdW-DF2 missed our pass mark (0.2 eV and 25%, with differences under 50% off and 85% right in sign). RPBE met it. Trends between faces are barely tested. No measured case had a halogen, a precursor or a large ligand, or was on Mo or a silicide.", "That check is of clean faces. Among spectators only two values were checked, water's binding among O on Ru and CO's barrier to burning among O on Rh (with 0.44 of a layer, against the measured 0.5), and the mean absolute error was 0.18 eV (20% of the mean size) in rev-vdW-DF2, 0.33 (37%) in r²SCAN+rVV10, 0.18 (21%) in optB88-vdW and 0.27 (30%) in RPBE. These are too few for a pass.", "A lower arrangement may exist. A fragment that is no step's reactant has seldom had such a start.", "Of 161 random states and tops on covered faces, a search twice as long from another seed found one lower by over 0.1 eV for 29 (18%), by 1.12 eV at most, and only a higher one for 25. It found one for 1 of the 2 that had none.", "In 14 random cases with no spin in the narrower cells, VASP's r²SCAN+rVV10 gave the saddles' heights over their two ends within 0.008 eV of this program's on average (1.0% of their mean size), and 0.04 eV at worst."], "outcome": "The top is a saddle that was converged on DFT's forces, with a negative curvature along its mode. DFT relaxations from its two sides gave the structures before and after it. Those could stop at 0.05 eV/Å, so either may be a shelf and no true minimum.", "top_above_the_reactants_eV": {"covered": {"rev-vdW-DF2": 0.44, "r²SCAN+rVV10": 0.47, "optB88-vdW": 0.53, "RPBE": 0.64, "range": "0.20 eV, 38% of their mean size (0.09 eV without RPBE)"}, "clean": {"rev-vdW-DF2": 0.5, "r²SCAN+rVV10": 0.52, "optB88-vdW": 0.58, "RPBE": 0.63}}, "top_above_the_free_molecule_eV": {"covered": {"rev-vdW-DF2": -1.09, "r²SCAN+rVV10": -1.22, "optB88-vdW": -1.05, "RPBE": 0.27, "range": "1.49 eV, 164% of their mean size (0.17 eV without RPBE)", "signs": "differ, but only by RPBE's"}, "clean": {"rev-vdW-DF2": -1.28, "r²SCAN+rVV10": -1.46, "optB88-vdW": -1.22, "RPBE": 0.02}}, "rise_of_the_top_from_the_clean_face_eV": {"rev-vdW-DF2": 0.19, "r²SCAN+rVV10": 0.23, "optB88-vdW": 0.17, "RPBE": 0.25, "range": "0.08 eV, 38% of their mean size (0.06 eV without RPBE)", "signs": "agree"}, "rates": {"about": "By transition-state theory, at kT/h over the highest in free energy of the top and the two sides, with no tunnelling, diffusion or count of equivalent paths. Where two fragments meet, a constant is per site, and is to be multiplied by both coverages. The adsorbate's atoms vibrate harmonically on a rigid slab, with imaginary modes and those under 50 cm⁻¹ raised to that, which understates the entropy of what is loosely bound. They leave out the layer's own vibrations and the entropy of its arrangements. The products apart have no energy here, so no rise to them is counted.", "°C": [200, 300, 400], "forward": {"rev-vdW-DF2_zero_point_change_to_the_top_eV": -0.16, "rev-vdW-DF2_prefactor_over_the_top_at_300_°C_per_s": "2.2e+12", "log10_rate_constant_per_s": {"rev-vdW-DF2": [9.3, 9.9, 10.3], "r²SCAN+rVV10": [9.0, 9.7, 10.1], "optB88-vdW": [8.4, 9.1, 9.7], "RPBE": [7.2, 8.1, 8.8], "range": [2.1, 1.8, 1.5], "range_without_RPBE": [0.9, 0.8, 0.6]}}, "from_the_gas": {"about": "Of an ideal gas that is trapped at every collision, and then either leaves or takes this step, on 15 sites a nm². It assumes a free way to where the path begins, which may be a ready hole in the layer, so the real chance may be orders of magnitude lower.", "collisions_per_site_and_s_at_10_Pa": [10000.0, 9500.0, 8700.0], "log10_chance_per_collision_if_the_way_in_is_free": {"rev-vdW-DF2": [0.0, 0.0, 0.0], "r²SCAN+rVV10": [0.0, 0.0, 0.0], "optB88-vdW": [0.0, 0.0, 0.0], "RPBE": [-7.6, -7.1, -6.8], "range": [7.6, 7.1, 6.8], "range_without_RPBE": [0.0, 0.0, 0.0]}}}, "in_rev-vdW-DF2": {"apart": {"(CH3)2NNH2*": "N to 1 Mo (×2)", "H*": "H to 3 Mo"}, "along_the_path": {"before": {"eV_against_the_top_on_the_structures_mesh": -0.45, "parting_C1–H2_Å": 1.11, "bonded": "N to 1 Mo (×2)"}, "top": {"eV_against_the_top_on_the_structures_mesh": 0.0, "parting_C1–H2_Å": 1.42, "bonded": "C to 1 Mo; H to 1 Mo; N to 1 Mo (×2)"}, "after": {"eV_against_the_top_on_the_structures_mesh": -0.89, "parting_C1–H2_Å": 2.41, "bonded": "C to 1 Mo; H to 3 Mo; N to 1 Mo (×2)"}}, "at_the_top": {"bonds_to_the_slab_Å": {"C1–Mo(s)": [2.42], "H2–Mo(s)": [1.85], "N5–Mo(s)": [2.35], "N10–Mo(s)": [2.29]}, "own_bonds_Å": {"C1–N5": 1.47, "N5–C6": 1.48, "N5–N10": 1.47}, "bader_charge_e": -0.34, "bader_charges_e": {"C1": 0.07, "N5": -0.7, "C6": 0.29, "N10": -0.73}, "work_function_eV": {"the_layer_alone": 3.99, "with_it": 3.39}, "wavenumbers_cm-1": "1077i 118 123 158 194 270 290 325 433 469 495 562 684 745 778 922 1003 1040 1082 1110 1141 1191 1269 1370 1388 1417 1434 1523 1653 2865 2892 2962 2983 3036 3178 3277", "to_the_nearest_spectators_Å": ["H9–H(l) 2.33", "H3–H(l) 2.57"], "structure_Å": "C1 0.00 0.00 2.23; H2 1.10 -0.22 1.35; H3 0.60 -0.29 3.12; H4 -0.99 -0.47 2.32; N5 -0.17 1.46 2.14; C6 -0.93 2.00 3.29; H7 -0.41 1.78 4.24; H8 -1.05 3.09 3.16; H9 -1.93 1.53 3.29; N10 1.16 2.06 2.09; H11 1.05 3.07 2.25; H12 1.76 1.67 2.84; Mo(s) 0.05 -0.72 -0.08; Mo(s) -0.91 1.89 -0.05; Mo(s) 1.91 1.85 -0.07; H(l) -3.88 1.97 2.09; H(l) 2.83 -1.54 2.85"}}, "notes": ["Some of the clean face's values are from a cell of another width."], "doubts": ["The barrier to getting through the layer from the gas has no estimate here, and may be what limits this step."], "run_times": ["a search for a fragment's layers with the learned potential PET-MAD (175 atoms): 1,630 s on 16 vCPUs (AMD EPYC).", "anneals by molecular dynamics, and relaxations with a learned potential, and not DFT (130 atoms): 56 s on one shared H100.", "relaxations with a learned potential, and not DFT (130 atoms): 2 s on one shared H100.", "rev-vdW-DF2 relaxation of a slab in our DFT code, 4 runs (130 atoms): 280 to 447 s each on 16 vCPUs (AMD EPYC).", "rev-vdW-DF2 single point on a slab in our DFT code, with a search for lower electronic states, 3 runs (130 to 142 atoms): 67 to 2,510 s each on 16 vCPUs (AMD EPYC, Intel Xeon).", "a search for a fragment's poses with the learned potential PET-MAD (112 atoms): 461 s on 16 vCPUs (AMD EPYC).", "a search for a step's saddles with the learned potential PET-MAD, 2 runs (112 to 142 atoms): 1,133 to 1,421 s each on 16 vCPUs (AMD EPYC, Intel Xeon).", "a search for a fragment's poses among spectators with the learned potential PET-MAD (142 atoms): 775 s on 16 vCPUs (Intel Xeon).", "rev-vdW-DF2 search for a saddle and its ends in our DFT code, with the learned potential PET-MAD choosing the steps (142 atoms): 2,128 s on 16 vCPUs (AMD EPYC).", "r²SCAN+rVV10 single point on a slab in our DFT code, with a search for lower electronic states, 2 runs (130 to 142 atoms): 367 to 496 s each on 16 vCPUs (AMD EPYC, Intel Xeon).", "optB88-vdW single point on a slab in our DFT code, with a search for lower electronic states, 2 runs (130 to 142 atoms): 108 to 127 s each on 16 vCPUs (AMD EPYC).", "RPBE single point on a slab in our DFT code, with a search for lower electronic states, 2 runs (130 to 142 atoms): 120 to 134 s each on 16 vCPUs (Intel Xeon).", "rev-vdW-DF2 force constants of an adsorbate by finite differences in our DFT code, 2 runs (142 atoms): 1,310 to 1,369 s each on 16 vCPUs (AMD EPYC)."]}